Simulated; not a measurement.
{"formula": "Cs3NaBe2H8", "space_group": "P-3m1", "property": "orbital make-up of the electronic states", "method": {"name": "r²SCAN, with Löwdin's projections of the states", "program": "our DFT code", "known_error": "In our tests on 61 crystals, our DFT code and VASP agreed within 0.05 eV on a centre and 1 point on a share nine times in ten, but another choice of orbitals often changes a share by 10 to 60% of itself, and typically moves a centre by 0.1 eV, or by 0.3 for an early metal's d and 0.7 for a metal's p."}, "notes": ["Our DFT code projects the states on free atoms' orbitals, made orthogonal by Löwdin's method, and our own script averages over energy, so counts and shares are approximate.", "A shell's centre is the mean energy of the middle 80% of its filled states, over all its element's atoms, and its marks are the means around their 10% and 90% points. Its count includes its share of the bonds, so a formally empty shell has one too.", "Energies are from the valence-band top, and states are counted down to −12 eV, or −17 for Cs 5p. A shell may have gaps between its marks, so its centre is a mean and needn't be a level. Weight in a distant band can pull a mark far out, and the centre too.", "The shares of the highest filled and the lowest empty state are means over any states that are degenerate with them. Those within 0.3 eV can differ, since a flatter band nearby can outweigh that state.", "The empty d shell of Cs isn't projected on, so the other atoms' shares take in part of that weight.", "These states are calculated without spin–orbit coupling, which would split Cs 5p.", "The remaining notes are on the crystal's structure and ground state.", "The gap in r²SCAN is typically 20 to 30% too narrow, by our tests."], "caution": "Some of these results are doubtful; see the notes after them.", "structure": {"cell": {"a": 5.884, "c": 7.988}, "sites": [["Cs", "1a", 0, 0, 0], ["Cs", "2d", "1/3", "2/3", 0.2899], ["Na", "1b", 0, 0, 0.5], ["Be", "2d", "1/3", "2/3", 0.7242], ["H", "2d", "1/3", "2/3", 0.9059], ["H", "6i", 0.1972, 0.8028, 0.6611]], "relaxed_in": "r²SCAN", "starting_structure": "a calculated one, made by putting other elements into a structure from the Materials Project or the Crystallography Open Database and relaxing it with the learned potential PET-OMat"}, "values": {"filled_shells": {"Cs 5p": {"electrons_per_atom": 5.9, "centre_eV": -7.05, "lower_mark_eV": -7.7, "upper_mark_eV": -6.1}, "H 1s": {"electrons_per_atom": 1.2, "centre_eV": -1.01, "lower_mark_eV": -3.4, "upper_mark_eV": -0.2}}, "shares_within_0.3_eV_of_the_valence_band_top_percent": {"H 1s": 63, "the rest": 37}, "shares_within_0.3_eV_of_the_conduction_band_bottom_percent": {"H 1s": 2, "the rest": 98}, "shares_of_the_highest_filled_state_percent": {"H 1s": 66, "the rest": 34}, "shares_of_the_lowest_empty_state_percent": {"H 1s": 1, "the rest": 99}}, "ground_state": {"method": "r²SCAN", "program": "our DFT code", "energy_above_hull_meV_per_atom": 19, "magnetic_order": "none"}, "notes_on_the_results": {"notes": ["The highest energy at which Cs 5p holds most of the states is −6.55 eV, and the next band begins 2.80 eV above that.", "The rest of the states lies in shells that aren't named, such as most elements' outer s, or in no orbital, as between the atoms. At the conduction-band bottom it is so large that the named shells are a poor description. Most metals' empty p shells aren't projected on, so their neighbours' counts and shares take in part of that weight."]}, "run_times": {"this_property": ["Our DFT code, r²SCAN single point with density of states (14 atoms, 100 k-points, 847-point k-mesh for the density of states): 14 s on 16 vCPUs (Intel Xeon)."]}}